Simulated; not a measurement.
{"formula": "Nd3CuGeS7", "space_group": "P6_3", "property": "relaxed structure and formation energy", "method": {"name": "r²SCAN", "program": "our DFT code", "known_error": "On compounds of trivalent lanthanides with 4f in the core in our tests, it missed measured volumes by 1.5% and five formation enthalpies by 0.1 eV per atom on average. Its competing phases and elements may have used any of our builds. Put on one zero, their energies agreed within 0.13 meV per atom in nine of ten, but about one magnetic run in fifty ended in another state."}, "notes": ["A learned potential took the relaxation's first steps, and DFT finished it. No distortion of lower symmetry was looked for, except any that an order of spins or orbitals brings, so the crystal may be unstable against one.", "The hull is built from a list of measured and predicted phases of these elements, in the same method. Most of those were relaxed by a learned potential and then loosely by DFT, which in a few left the potential's cell as it was.", "A label such as S1 counts that element's sites, in the structure's order.", "Our list of phases has no other structure of this formula, so none was compared.", "Nd is calculated as trivalent, with its 4f electrons held in the core, so their moment and levels are left out. Its PAW file is pslibrary's, regenerated with an added f projector that was set by agreement with VASP.", "Holding 4f in the core leaves false steps in formation energy from one lanthanide to the next. The energy above the hull mostly cancels these steps. A frozen 4f shell overstates the lanthanides' contraction. In our r²SCAN tests against measured cells, insulators' volumes were typically 2% too large with Pr or Nd and 1 to 2% too small with Dy to Tm, against 0.5% too large with Y, La or Lu.", "r²SCAN puts Cu's and Ag's filled d levels too high, so such a compound's gap is typically 0.6 to 1.1 eV too narrow, and can close."], "structure": {"cell": {"a": 10.191, "c": 5.857}, "sites": [["Nd", "6c", 0.1276, 0.3567, 0], ["Cu", "2a", 0, 0, 0.4686], ["Ge", "2b", "1/3", "2/3", 0.5832], ["S", "2b", "1/3", "2/3", 0.2106], ["S", "6c", 0.0905, 0.2514, 0.4795], ["S", "6c", 0.1051, 0.5838, 0.7354]], "relaxed_in": "r²SCAN", "before_relaxation": {"source": "a calculated one from the Materials Project", "space_group": "P6_3", "cell": {"a": 10.203, "c": 5.87}, "sites": [["Nd", "6c", 0.1278, 0.3563, 0], ["Cu", "2a", 0, 0, 0.4684], ["Ge", "2b", "1/3", "2/3", 0.5819], ["S", "2b", "1/3", "2/3", 0.2067], ["S", "6c", 0.0911, 0.2527, 0.4811], ["S", "6c", 0.1038, 0.5832, 0.7368]]}}, "values": {"formation_energy_eV_per_atom": -1.709, "energy_above_hull_meV_per_atom": 0, "band_gap_eV": 1.93, "gap_is_direct": false, "least_direct_gap_eV": 2.13, "density_g_per_cm3": 5.0, "volume_Å3_per_atom": 21.95, "magnetic_order_without_4f_moments": "none", "dimensions_of_bonding": 3, "is_polar": true, "nearest_neighbours_Å": {"Ge–S": 2.18, "Cu–S": 2.25, "Nd–S": 2.84}, "neighbours": {"Nd": "8 S at 2.84 to 3.19 Å and 1 Cu at 3.20 Å", "Cu": "3 S at 2.25 Å, 2 Cu at 2.93 Å and 3 Nd at 3.20 Å [CuS₃ trigonal plane]", "Ge": "4 S (1 at 2.18 and 3 at 2.23 Å) [GeS₄ tetrahedron, angles 105 to 114°]", "S1": "1 Ge at 2.18 Å and 3 Nd at 3.05 Å", "S2": "1 Cu at 2.25 Å and 4 Nd at 2.84 to 3.19 Å", "S3": "1 Ge at 2.23 Å and 3 Nd (1 at 2.89, 1 at 2.99 and 1 at 3.05 Å)"}, "shortest_distances_of_other_pairs_Å": {"Nd–Ge": 3.7}, "lowest_mixture_of_other_formulas": [{"formula": "Nd12Ge5S28", "space_group": "P1", "share_of_atoms": 0.412, "formation_energy_eV_per_atom": -1.749, "structure_is_by_analogy": true}, {"formula": "Nd2S3", "space_group": "Pnma", "share_of_atoms": 0.35, "formation_energy_eV_per_atom": -2.39, "structure_is_from": "the Materials Project"}, {"formula": "Cu5Ge2S7", "space_group": "C2", "share_of_atoms": 0.233, "formation_energy_eV_per_atom": -0.427, "structure_is_by_analogy": true}, {"formula": "Ge", "share_of_atoms": 0.004}], "energy_above_that_mixture_meV_per_atom": -52}, "measured": ["Measured: density 5.123 g/cm³ (hexagonal, calculated from X-ray cell).", "Measured: density 5.123 g/cm³ (hexagonal, X-ray density from lattice parameters)."], "notes_on_the_results": {"notes": ["Through its 8 S, Nd shares faces with 2 Nd, edges with 4 Nd, 1 Cu and 1 Ge, and corners with 6 Nd, 2 Cu and 2 Ge. Through its 3 S, Cu shares edges with 3 Nd, and corners with 6 Nd. Through its 4 S, Ge shares edges with 3 Nd, and corners with 6 Nd.", "The formation energy is relative to double hcp Nd, fcc Cu, diamond Ge and orthorhombic S₈.", "The relaxed crystal is itself among the listed phases, one from the Materials Project, and the Materials Project or the COD lists a sample in its space group.", "No moments survive from a start with parallel spins.", "The band gap is indirect, from a point near k = (0, 0, 0.29) to K. The least direct gap lies at a point near k = (0.37, 0.21, 0). Here k is in the reciprocal axes of the conventional cell."]}, "run_times": {"relaxation_and_ground_state": ["The learned potential PET-OMat, first guess at the structure, which DFT may not use (24 atoms): 9 s on 4 vCPUs (AMD EPYC).", "Our DFT code, r²SCAN single point (24 atoms, 36 k-points, spin-polarised): 52 s on 4 vCPUs (AMD EPYC).", "Our DFT code, r²SCAN single point (24 atoms, 112 k-points): 13 s on 16 vCPUs (AMD EPYC).", "Our DFT code, r²SCAN relaxation (24 atoms, 36 k-points, 6 steps): 22 s on 16 vCPUs (AMD EPYC).", "Our DFT code, r²SCAN single point with band energies, 3 runs (24 atoms, 36 k-points): from 14 s (bands at 14 k-points) to 23 s (bands at 37 k-points) on 16 vCPUs (AMD EPYC), summing to 56 s.", "Together these used 28 vCPU-minutes."]}}